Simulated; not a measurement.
{"formula": "PrMg2", "space_group": "Fd-3m", "property": "electric field gradients and quadrupole couplings", "method": {"name": "r²SCAN", "program": "our DFT code", "known_error": "In our tests on 74 crystals, 83 quadrupole couplings of various elements lay typically 10% from the measured ones, and within 25% four times in five, though small ones can be far off."}, "notes": ["The gradients are for atoms at rest. Vzz is the tensor's principal value of largest size. A coupling is the size of eQVzz/h, for the isotope's tabulated quadrupole moment Q (Stone, IAEA, INDC(NDS)-0833, 2021).", "In our tests on five metals of lanthanides with 4f in the core, each relaxed in both codes, our DFT code's and VASP's gradients at atoms other than the lanthanide and Pt differed by up to a quarter, and small ones and their asymmetries by more.", "Any hyperfine field from the 4f moments of Pr is left out.", "The remaining notes are on the crystal's structure and ground state.", "Pr is calculated as trivalent, with its 4f electrons held in the core, so their moment and levels are left out. Its PAW file is pslibrary's, regenerated with an added f projector that was set by agreement with VASP."], "caution": "The crystal's structure or ground state is in some doubt; see the notes after the results.", "values": {"sites": {"Pr": {"Vzz_1e21_V_per_m2": 0.0}, "Mg": {"Vzz_1e21_V_per_m2": 0.74, "asymmetry": 0.0, "Vzz_axis": "along ⟨111⟩", "isotope": "25Mg", "quadrupole_coupling_size_MHz": 3.55, "highest_NQR_line_MHz": 1.07}}}, "structure": {"origin_choice": 2, "cell": {"a": 8.719}, "sites": [["Pr", "8a", 0.125, 0.125, 0.125], ["Mg", "16d", 0.5, 0.5, 0.5]], "relaxed_in": "r²SCAN", "starting_structure": "a measured one from the Crystallography Open Database"}, "ground_state": {"method": "r²SCAN", "program": "our DFT code", "energy_above_hull_meV_per_atom": 7, "magnetic_order_without_4f_moments": "none"}, "notes_on_the_results": {"notes": ["Among the atoms of Mg, Vzz lies along 4 different directions.", "The remaining notes are on the crystal's structure and ground state.", "Only estimates put some other structures of this formula higher, so one may still be lower. They rest partly on a stored DFT result in VASP's r²SCAN, shifted by a fit to the scale of our DFT code's r²SCAN, and partly on a structure that a learned potential relaxed, and DFT didn't."]}, "run_times": {"this_property": ["Our DFT code, r²SCAN single point with electric field gradients, 2 runs (6 atoms): 7 s (11×11×11 k-mesh) and 10 s (13×13×13 k-mesh) on 4 vCPUs (AMD EPYC)."]}}